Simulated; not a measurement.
{"formula": "YbTaO4", "space_group": "C2/c", "property": "band gap and magnetic moments under pressure", "method": {"name": "r²SCAN, from cells of slightly less and more volume with the shape and atoms relaxed, at 0 K", "program": "dft", "known_error": "In our tests of r²SCAN on nine mostly stiff crystals without moments, the gap's dE/d ln V was on average 1.0 eV from the measured one and its dE/dP 7 meV per GPa, though a soft crystal's error per GPa can be many times that, and those tests say nothing of a magnet's slopes."}, "notes": ["The slopes leave out spin–orbit coupling, which can change them.", "The remaining notes are on the crystal's structure and ground state.", "r²SCAN binds trivalent Yb too weakly, by about 0.6 eV for each Yb atom beyond its usual error, and divalent YbCl₂ by 0.4, in our tests against measurement. It also puts Yb's filled 4f levels too high, which narrows the gap of a compound of divalent Yb or closes it.", "Beside the open 4f shell of trivalent Ce, Eu or Yb, the gap in r²SCAN usually opens at the 4f levels, and was 4 to 8 times too narrow in our tests on five oxides.", "With spin–orbit coupling a gap in r²SCAN is usually too narrow, so it needn't be nearer the real one than the gap without.", "r²SCAN can choose the wrong magnetic order, or give one to a crystal that really has none."], "caution": "Some of these results are doubtful; see the notes after them.", "structure": {"cell": {"a": 6.937, "b": 10.814, "c": 5.037, "beta": 131.05}, "sites": [["Yb", "4e", 0, 0.1308, 0.25], ["Ta", "4e", 0, 0.6038, 0.25], ["O", "8f", 0.1614, 0.2876, 0.6629], ["O", "8f", 0.2448, 0.4693, 0.2149]], "relaxed_in": "r²SCAN", "starting_structure": "a calculated one from the Materials Project"}, "values": {"gap_slope_with_pressure_meV_per_GPa": null, "gap_slope_with_log_volume_eV": null, "least_direct_gap_slope_with_log_volume_eV": null, "log_moment_slope_with_log_volume": 0.01, "hydrostatic_bulk_modulus_GPa": 167}, "ground_state": {"method": "r²SCAN", "program": "dft", "energy_above_hull_meV_per_atom": 0, "band_gap_eV": 0.9, "band_gap_with_spin_orbit_eV": 0.73, "magnetic_order": "ferromagnetic", "kind_of_order_is_decided_in_this_method": false}, "notes_on_the_results": {"notes": ["With 2% less and more volume (steps of 0.02 in ln V), and the shape and atoms relaxed, in the same magnetic order, the pressure changes by +3.49 and −3.18 GPa, which is a bulk modulus of 167 GPa. Each 1% of volume changes a by 0.27%, b by 0.45% and c by 0.23%, and the angles too.", "The r²SCAN gap changes by +42 meV when squeezed and by −53 meV when stretched. Those make no single slope. The squeezed side alone gives a dE/d ln V of −2.10 eV and the stretched side −2.63, and neither counts as a result.", "The least direct gap changes by +42 meV when squeezed and by −53 meV when stretched. Those make no single slope. The squeezed side alone gives a dE/d ln V of −2.08 eV and the stretched side −2.63, and neither counts as a result.", "The integral of the spin density's size, which is 0.17 μB per atom, changes by −0.01% when squeezed and by +0.02% when stretched, so d ln m/d ln V is 0.01. The net moment doesn't change.", "The remaining notes are on the crystal's structure and ground state.", "The magnetic order is undecided, since the lowest states are too close to rank with confidence.", "The gap depends on the order: in r²SCAN and on the same k-points, another state, with opposed spins and no net moment, has a gap that is 0.12 eV wider."]}, "run_times": {"this_property": ["r²SCAN relaxation in a fixed cell, 9 runs (12 atoms, 288 k-points, spin-polarised): from 66 s (2 steps) to 3.0 min (8 steps) on 16 vCPUs, summing to 18 min.", "r²SCAN single point with band energies, 3 runs (12 atoms, 288 k-points, bands at 65 k-points, spin-polarised): 14 to 16 s each on 16 vCPUs (AMD EPYC), summing to 45 s.", "Together these used 5.0 vCPU-hours."]}}